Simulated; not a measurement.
{"formula": "Hg3SnTe2Cl6", "space_group": "C2/m", "property": "spin–orbit splittings at the band edges", "method": {"name": "r²SCAN with spin–orbit coupling", "program": "dft", "known_error": "In our tests on 11 semiconductors with no atom heavier than tellurium, r²SCAN's split-off energies were typically 5% under the measured ones (in Carrier and Wei, arXiv:cond-mat/0403409), while its gaps are usually too narrow, and its spin splittings have had only one test against measurement (Sakano et al., arXiv:1205.3005)."}, "notes": ["The bands, and so the gap, were made self-consistent with spin–orbit coupling, with no atom moved.", "The crystal has an inversion, which with time reversal keeps every level twofold, so no band's spins are split.", "Coordinates of k are in the reciprocal axes of the conventional cell.", "The remaining notes are on the crystal's structure and ground state.", "The gap of a halide in r²SCAN+rVV10 is typically 25 to 35% too narrow, by our tests."], "values": {"r²SCAN_gap_without_the_coupling_eV": 2.16, "r²SCAN_gap_with_the_coupling_eV": 2.16, "valence_top_at": "near k = (0, 0.58, 0.12)", "conduction_bottom_at": "Γ", "valence_spin_splitting_meV": 0, "valence_spin_splitting_coefficient_α_eV_Å": 0, "conduction_spin_splitting_meV": 0, "conduction_spin_splitting_coefficient_α_eV_Å": 0}, "structure": {"cell": {"a": 16.414, "b": 7.616, "c": 6.308, "beta": 117.09}, "sites": [["Hg", "2a", 0, 0, 0], ["Hg", "4e", 0.25, 0.25, 0], ["Sn", "2d", 0, 0.5, 0.5], ["Te", "4i", 0.1857, 0, 0.1879], ["Cl", "4i", 0.4079, 0, 0.0651], ["Cl", "8j", 0.0956, 0.2677, 0.4629]], "relaxed_in": "r²SCAN+rVV10", "starting_structure": "a calculated one from the Alexandria database"}, "ground_state": {"method": "r²SCAN+rVV10", "program": "dft", "energy_above_hull_meV_per_atom": 0, "magnetic_order": "none"}, "notes_on_the_results": {"notes": ["Without the coupling, neither edge is a threefold level that lies clear of the other bands, so no split-off energy is given."]}, "run_times": {"this_property": ["r²SCAN single point, 2 runs (12 atoms): 11 s (30 k-points) and 26 s (120 k-points) on 4 vCPUs (Intel Xeon).", "r²SCAN single point with band energies (12 atoms, 30 k-points, bands at 79 k-points): 17 s on 16 vCPUs (Intel Xeon).", "r²SCAN single point with band energies (12 atoms, 30 k-points, bands at 14 k-points): 19 s on 4 vCPUs (Intel Xeon).", "r²SCAN+SOC single point with band energies (12 atoms, 30 k-points, with a search for the band edges over many further k-points): 23 s on 16 vCPUs (Intel Xeon).", "Together these used 14 vCPU-minutes."]}}